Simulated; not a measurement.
{"fragment": "SiH2CH3", "formula": "SiCH5", "face": "Cu(111)", "about": "Part of a network of reactions for the thermal atomic layer deposition of Cu on itself. The slab was cut from the crystal at rev-vdW-DF2's lattice (a = 3.608 Å), and is 6.2 Å thick, with its lowest 50% of atoms held. In rev-vdW-DF2's tests of this slab with Cl, CO and an adatom, a finer k-mesh than the energies' moved an energy of adsorption by up to 0.02 eV (1.4%), a wider cell (where the site was the same) by 0.03 eV (2.2%), and more held layers by 0.04 eV (3.0%), where the percentages are of those energies' mean size.", "method": "Plane-wave PAW DFT. rev-vdW-DF2 made the structures and vibrations, from starts that learned potentials proposed, and r²SCAN+rVV10, optB88-vdW and RPBE are single points on those structures. optB88-vdW is close kin to rev-vdW-DF2, so their agreement shows little, and RPBE has no dispersion, so it binds large fragments too weakly. A star marks what is adsorbed. Each fragment is alone in its cell on a clean face, where a film that grows is crowded and rough. Energies are electronic, with no zero-point energy unless they say so. The slab is Cu64, with its lowest 32 atoms held, in a cell of 0.90 nm² by 25 Å, with a dipole correction. Its k-mesh is 2×2 shifted for structures and 4×4 shifted for energies, which are extrapolated from a Gaussian smearing of 0.2 eV. Each energy had a search for lower electronic states. rev-vdW-DF2's also tested for a magnet, and the other methods have spin only where it found one. Free molecules and solids were relaxed in rev-vdW-DF2 too, in cells and meshes of their own, and each method has one cutoff for them and the slab. Atoms count as bonded within 1.22 times the sum of their covalent radii plus 0.1 Å, and hollows of different stacking aren't told apart. Wavenumbers are with the slab held still, so by the reduced mass the stretch of a bond to one of its atoms is too low, by up to about half where that atom is much the lighter.", "search": "The learned potential PET-MAD relaxed 40 starts, which were made by docking it at random sites. It then tried 16 changes to the lowest. Another learned potential relaxed 96 more starts. DFT relaxed 4 of the proposed structures.", "known_errors": ["Against 9 binding energies of H, O and small molecules on Ru, Rh and Ir, derived from measurements, the mean absolute error was 0.33 eV (29% of the mean size) in rev-vdW-DF2, 0.49 (43%) in r²SCAN+rVV10, 0.33 (29%) in optB88-vdW and 0.29 (25%) in RPBE. In rev-vdW-DF2, all of them were too strong. RPBE's error is mostly that of NH₃ and two alkanes, which it binds too weakly or not at all. In rev-vdW-DF2, 7 differences between them of over 0.2 eV (0.61 on average) were 25% off, and 100% had the right sign. So rev-vdW-DF2 missed our pass mark (0.2 eV and 25%, with differences under 50% off and 85% right in sign). Trends between faces are barely tested. No measured case had a halogen, a precursor or a large ligand, or was on Mo or a compound.", "A random 75 early fragments were searched again, about three times as hard and from another seed. In rev-vdW-DF2 that found a state over 0.1 eV lower (3% of a mean formation energy) in 6 of them, by at most 0.8 eV. The larger ones among them had had about 50 to 65 starts on PET-MAD, where later ones have 112."], "formation_energy_eV": {"reaction": "CH4(g) + SiH4(g) → SiH2CH3* + 1.5 H2(g)", "rev-vdW-DF2": -0.35, "r²SCAN+rVV10": -0.66, "optB88-vdW": -0.25, "RPBE": 0.4, "range": "1.06 eV, 255% of their mean size (0.41 eV without RPBE)", "signs": "differ, but only by RPBE's"}, "in_rev-vdW-DF2": {"bonded": "Si to 3 Cu; H to 1 Cu (×2)", "bonds_to_the_slab_Å": {"Si5–Cu(s)": [2.3, 2.42, 2.43], "H6–Cu(s)": [1.8], "H7–Cu(s)": [1.84]}, "own_bonds_Å": {"C1–H2": 1.1, "C1–H3": 1.1, "C1–H4": 1.1, "C1–Si5": 1.88, "Si5–H6": 1.58, "Si5–H7": 1.57}, "bader_charge_e": 0.05, "bader_charges_e": {"C1": -0.7, "H2": 0.03, "H3": 0.03, "H4": 0.03, "Si5": 1.84, "H6": -0.59, "H7": -0.59}, "work_function_eV": {"clean": 5.02, "with_it": 4.4}, "d_band_centre_of_the_bonded_atoms_when_clean_eV": -2.44, "largest_move_of_a_slab_atom_Å": 0.11, "wavenumbers_cm-1": "51 68 141 150 194 230 412 672 679 703 754 912 965 1222 1399 1400 1652 1693 2947 3034 3034", "poses_and_their_eV_above_it_on_the_structures_mesh": [["Si to 3 Cu; H to 1 Cu (×2)", 0.0], ["Si to 3 Cu; H to 1 Cu", 0.01]], "structure_Å": "C1 0.00 0.00 3.54; H2 -0.12 -1.09 3.63; H3 0.63 0.36 4.36; H4 -0.99 0.47 3.60; Si5 0.77 0.40 1.87; H6 1.08 1.95 1.87; H7 2.25 -0.13 1.91; Cu(s) 0.92 2.01 0.07; Cu(s) 2.26 -0.31 0.08; Cu(s) -0.38 -0.29 -0.01"}, "run_times": ["a search for a fragment's poses with the learned potential PET-MAD (71 atoms): 217 s on 16 vCPUs (Intel Xeon).", "relaxations with a learned potential, and not DFT (71 atoms): 14 s on one shared H100.", "rev-vdW-DF2 relaxation of a slab, 5 runs (64 to 71 atoms): 33 to 139 s each on 16 vCPUs (AMD EPYC, Intel Xeon).", "rev-vdW-DF2 single point on a slab, with a search for lower electronic states, 3 runs (64 to 71 atoms): 22 to 732 s each on 16 vCPUs (AMD EPYC, Intel Xeon).", "r²SCAN+rVV10 single point on a slab, with a search for lower electronic states, 2 runs (64 to 71 atoms): 210 to 434 s each on 16 vCPUs (AMD EPYC, Intel Xeon).", "optB88-vdW single point on a slab, with a search for lower electronic states, 2 runs (64 to 71 atoms): 73 to 92 s each on 16 vCPUs (AMD EPYC, Intel Xeon).", "RPBE single point on a slab, with a search for lower electronic states, 2 runs (64 to 71 atoms): 50 to 59 s each on 16 vCPUs (AMD EPYC).", "rev-vdW-DF2 force constants of an adsorbate by finite differences in the DFT code, 2 runs (71 atoms): 450 to 655 s each on 16 vCPUs (AMD EPYC, Intel Xeon)."]}